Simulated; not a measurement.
{"formula": "RbNbB2O6", "space_group": "Pmn2_1", "property": "infrared spectrum", "method": {"name": "r²SCAN, from the harmonic vibrations at Γ and the Born charges", "program": "dft", "known_error": "In our tests of r²SCAN on 200 measured infrared and Raman lines of 41 crystals, half of the frequencies were within 1.6% and nine in ten within 7%, soft ones worst, but no intensity was compared with a measurement."}, "notes": ["By symmetry, the optical modes are 13A2, seen in Raman spectra alone; and 16A1 + 12B1 + 16B2, seen in both Raman and infrared spectra.", "Only a few kinds of bond are examined in naming a mode's motion, so it may also stretch others.", "The lines are at their harmonic, transverse frequencies. Stability away from Γ wasn't calculated. Intensities are areas, averaged over directions and for a mole of the formula as it's written. A relative one has the largest as 100, and is null where symmetry forbids the line. Brackets give the direction of the field that is absorbed. Only the main shares of the kinetic energy are given.", "The remaining notes are on the crystal's structure and ground state.", "In a wide-gap oxide of Ti, V, Nb, Ta, Mo or W, the gap in r²SCAN is typically 0 to 15% below the measured edge of absorption, by our tests."], "caution": "Some of these results are doubtful; see the notes after them.", "values": {"infrared_active_lines": 44, "strongest_line_cm-1": 1323, "its_intensity_km_per_mol": 3905, "total_intensity_km_per_mol": 14113, "highest_polar_longitudinal_frequency_cm-1": 1529, "lines": [{"frequency_cm-1": 16, "symmetry": "A2", "relative_intensity": null, "raman_active": true, "kinetic_energy": "O 55%, Rb 30%"}, {"frequency_cm-1": 48, "symmetry": "A1 (∥ c)", "relative_intensity": 0, "raman_active": true, "kinetic_energy": "Rb 95%"}, {"frequency_cm-1": 52, "symmetry": "B2 (∥ b)", "relative_intensity": 0, "raman_active": true, "kinetic_energy": "Rb 71%, Nb 16%"}, {"frequency_cm-1": 71, "symmetry": "A2", "relative_intensity": null, "raman_active": true, "kinetic_energy": "Rb 68%, O 20%"}, {"frequency_cm-1": 72, "symmetry": "B2 (∥ b)", "relative_intensity": 0, "raman_active": true, "kinetic_energy": "Rb 94%"}, {"frequency_cm-1": 75, "symmetry": "B1 (∥ a)", "relative_intensity": 1, "raman_active": true, "kinetic_energy": "Rb 70%, O 15%"}, {"frequency_cm-1": 78, "symmetry": "A1 (∥ c)", "relative_intensity": 0, "raman_active": true, "kinetic_energy": "Rb 68%, O 15%"}, {"frequency_cm-1": 107, "symmetry": "A1 (∥ c)", "relative_intensity": 0, "raman_active": true, "kinetic_energy": "O 59%, Nb 24%"}, {"frequency_cm-1": 120, "symmetry": "B2 (∥ b)", "relative_intensity": 0, "raman_active": true, "kinetic_energy": "O 80%"}, {"frequency_cm-1": 121, "symmetry": "A1 (∥ c)", "relative_intensity": 0, "raman_active": true, "kinetic_energy": "O 49%, Nb 44%"}, {"frequency_cm-1": 156, "symmetry": "A2", "relative_intensity": null, "raman_active": true, "kinetic_energy": "O 86%", "motion": "turns B₂O₅ groups"}, {"frequency_cm-1": 169, "symmetry": "B1 (∥ a)", "relative_intensity": 0, "raman_active": true, "kinetic_energy": "O 87%", "motion": "turns B₂O₅ groups"}, {"frequency_cm-1": 170, "symmetry": "B2 (∥ b)", "relative_intensity": 0, "raman_active": true, "kinetic_energy": "O 65%, Nb 34%"}, {"frequency_cm-1": 179, "symmetry": "A2", "relative_intensity": null, "raman_active": true, "kinetic_energy": "O 70%, Nb 28%"}, {"frequency_cm-1": 186, "symmetry": "B1 (∥ a)", "relative_intensity": 0, "raman_active": true, "kinetic_energy": "O 88%"}, {"frequency_cm-1": 206, "symmetry": "A1 (∥ c)", "relative_intensity": 0, "raman_active": true, "kinetic_energy": "O 93%"}, {"frequency_cm-1": 206, "symmetry": "B1 (∥ a)", "relative_intensity": 0, "raman_active": true, "kinetic_energy": "O 96%", "motion": "bends B₂O₅ groups"}, {"frequency_cm-1": 231, "symmetry": "B2 (∥ b)", "relative_intensity": 1, "raman_active": true, "kinetic_energy": "O 88%"}, {"frequency_cm-1": 241, "symmetry": "A1 (∥ c)", "relative_intensity": 0, "raman_active": true, "kinetic_energy": "O 93%"}, {"frequency_cm-1": 247, "symmetry": "A2", "relative_intensity": null, "raman_active": true, "kinetic_energy": "O 94%", "motion": "bends B₂O₅ groups"}, {"frequency_cm-1": 252, "symmetry": "B2 (∥ b)", "relative_intensity": 6, "raman_active": true, "kinetic_energy": "O 65%, Nb 31%"}, {"frequency_cm-1": 277, "symmetry": "A1 (∥ c)", "relative_intensity": 0, "raman_active": true, "kinetic_energy": "O 80%, Nb 19%", "motion": "turns B₂O₅ groups"}, {"frequency_cm-1": 280, "symmetry": "B2 (∥ b)", "relative_intensity": 0, "raman_active": true, "kinetic_energy": "O 88%"}, {"frequency_cm-1": 283, "symmetry": "B1 (∥ a)", "relative_intensity": 12, "raman_active": true, "kinetic_energy": "O 63%, Nb 33%"}, {"frequency_cm-1": 296, "symmetry": "A2", "relative_intensity": null, "raman_active": true, "kinetic_energy": "O 79%, Nb 18%"}, {"frequency_cm-1": 309, "symmetry": "A1 (∥ c)", "relative_intensity": 10, "raman_active": true, "kinetic_energy": "O 64%, Nb 31%"}, {"frequency_cm-1": 326, "symmetry": "B1 (∥ a)", "relative_intensity": 5, "raman_active": true, "kinetic_energy": "O 91%"}, {"frequency_cm-1": 334, "symmetry": "A2", "relative_intensity": null, "raman_active": true, "kinetic_energy": "O 69%, Nb 24%"}, {"frequency_cm-1": 345, "symmetry": "A1 (∥ c)", "relative_intensity": 18, "raman_active": true, "kinetic_energy": "O 83%, Nb 17%", "motion": "bends B₂O₅ groups"}, {"frequency_cm-1": 359, "symmetry": "B2 (∥ b)", "relative_intensity": 0, "raman_active": true, "kinetic_energy": "O 62%, Nb 36%"}, {"frequency_cm-1": 392, "symmetry": "B2 (∥ b)", "relative_intensity": 0, "raman_active": true, "kinetic_energy": "O 77%, Nb 21%"}, {"frequency_cm-1": 528, "symmetry": "A1 (∥ c)", "relative_intensity": 10, "raman_active": true, "kinetic_energy": "O 88%", "motion": "bends B₂O₅ groups"}, {"frequency_cm-1": 529, "symmetry": "B1 (∥ a)", "relative_intensity": 10, "raman_active": true, "kinetic_energy": "O 68%, B 20%", "motion": "bends B₂O₅ groups"}, {"frequency_cm-1": 550, "symmetry": "A2", "relative_intensity": null, "raman_active": true, "kinetic_energy": "O 70%, B 24%", "motion": "bends B₂O₅ groups"}, {"frequency_cm-1": 579, "symmetry": "B2 (∥ b)", "relative_intensity": 2, "raman_active": true, "kinetic_energy": "O 85%", "motion": "bends B₂O₅ groups"}, {"frequency_cm-1": 638, "symmetry": "B1 (∥ a)", "relative_intensity": 7, "raman_active": true, "kinetic_energy": "O 82%, B 18%", "motion": "bends B₂O₅ groups"}, {"frequency_cm-1": 650, "symmetry": "A2", "relative_intensity": null, "raman_active": true, "kinetic_energy": "O 78%, B 19%", "motion": "bends B₂O₅ groups"}, {"frequency_cm-1": 671, "symmetry": "B1 (∥ a)", "relative_intensity": 0, "raman_active": true, "kinetic_energy": "B 84%, O 16%", "motion": "bends B₂O₅ groups"}, {"frequency_cm-1": 671, "symmetry": "A2", "relative_intensity": null, "raman_active": true, "kinetic_energy": "B 83%, O 17%", "motion": "bends B₂O₅ groups"}, {"frequency_cm-1": 680, "symmetry": "B2 (∥ b)", "relative_intensity": 55, "raman_active": true, "kinetic_energy": "O 76%, B 17%", "motion": "stretches Nb–O"}, {"frequency_cm-1": 686, "symmetry": "A1 (∥ c)", "relative_intensity": 0, "raman_active": true, "kinetic_energy": "O 85%", "motion": "stretches Nb–O"}, {"frequency_cm-1": 694, "symmetry": "A1 (∥ c)", "relative_intensity": 2, "raman_active": true, "kinetic_energy": "B 58%, O 41%", "motion": "bends B₂O₅ groups"}, {"frequency_cm-1": 700, "symmetry": "B2 (∥ b)", "relative_intensity": 0, "raman_active": true, "kinetic_energy": "O 51%, B 48%", "motion": "bends B₂O₅ groups"}, {"frequency_cm-1": 726, "symmetry": "A1 (∥ c)", "relative_intensity": 0, "raman_active": true, "kinetic_energy": "O 79%, B 20%", "motion": "bends B₂O₅ groups"}, {"frequency_cm-1": 730, "symmetry": "B2 (∥ b)", "relative_intensity": 3, "raman_active": true, "kinetic_energy": "O 75%, B 25%", "motion": "bends B₂O₅ groups"}, {"frequency_cm-1": 931, "symmetry": "A1 (∥ c)", "relative_intensity": 0, "raman_active": true, "kinetic_energy": "O 78%, B 22%", "motion": "stretches B–O symmetrically"}, {"frequency_cm-1": 934, "symmetry": "B2 (∥ b)", "relative_intensity": 0, "raman_active": true, "kinetic_energy": "O 80%, B 17%", "motion": "stretches B–O symmetrically"}, {"frequency_cm-1": 1065, "symmetry": "A2", "relative_intensity": null, "raman_active": true, "kinetic_energy": "O 93%", "motion": "stretches B–O symmetrically"}, {"frequency_cm-1": 1076, "symmetry": "B1 (∥ a)", "relative_intensity": 7, "raman_active": true, "kinetic_energy": "O 97%", "motion": "stretches B–O symmetrically"}, {"frequency_cm-1": 1197, "symmetry": "B1 (∥ a)", "relative_intensity": 70, "raman_active": true, "kinetic_energy": "B 60%, O 40%", "motion": "stretches B–O antisymmetrically"}, {"frequency_cm-1": 1201, "symmetry": "A2", "relative_intensity": null, "raman_active": true, "kinetic_energy": "B 59%, O 40%", "motion": "stretches B–O antisymmetrically"}, {"frequency_cm-1": 1302, "symmetry": "A2", "relative_intensity": null, "raman_active": true, "kinetic_energy": "B 71%, O 29%", "motion": "stretches B–O antisymmetrically"}, {"frequency_cm-1": 1310, "symmetry": "B1 (∥ a)", "relative_intensity": 28, "raman_active": true, "kinetic_energy": "B 74%, O 26%", "motion": "stretches B–O antisymmetrically"}, {"frequency_cm-1": 1323, "symmetry": "A1 (∥ c)", "relative_intensity": 100, "raman_active": true, "kinetic_energy": "B 77%, O 22%", "motion": "stretches B–O antisymmetrically"}, {"frequency_cm-1": 1352, "symmetry": "B2 (∥ b)", "relative_intensity": 0, "raman_active": true, "kinetic_energy": "B 69%, O 31%", "motion": "stretches B–O symmetrically"}, {"frequency_cm-1": 1363, "symmetry": "A1 (∥ c)", "relative_intensity": 0, "raman_active": true, "kinetic_energy": "B 65%, O 35%", "motion": "stretches B–O symmetrically"}, {"frequency_cm-1": 1516, "symmetry": "B2 (∥ b)", "relative_intensity": 7, "raman_active": true, "kinetic_energy": "B 68%, O 32%", "motion": "stretches B–O antisymmetrically"}]}, "structure": {"cell": {"a": 7.482, "b": 3.971, "c": 9.471}, "sites": [["Rb", "2a", 0, 0.0467, 0], ["Nb", "2a", 0, 0.3229, 0.3962], ["B", "4b", 0.1652, 0.5172, 0.6837], ["O", "2a", 0, 0.5483, 0.7515], ["O", "2a", 0, 0.8714, 0.3972], ["O", "4b", 0.1811, 0.3862, 0.5525], ["O", "4b", 0.1906, 0.368, 0.2555]], "relaxed_in": "r²SCAN", "starting_structure": "a calculated one from the Materials Cloud three-dimensional crystals database, as copied in the data set Massive Atomic Diversity"}, "ground_state": {"method": "r²SCAN", "program": "dft", "energy_above_hull_meV_per_atom": 0, "magnetic_order": "none"}, "notes_on_the_results": {"notes": ["The Born charges, as means over directions and each element's atoms, are 1.26 for Rb, 6.49 for Nb, 2.58 for B and −2.15 for O. A line's dipole needn't follow from the mean Born charges, since their principal values run from 0.75 to 4.36 for B and from −5.43 to −0.62 for O.", "The lowest vibration at Γ, at 16 cm⁻¹, is too near zero to tell whether the crystal would distort."]}, "run_times": {"this_property": ["r²SCAN DFPT Γ-point phonons, permittivity and Born charges with their ground state (20 atoms, 36 k-points, further k-points of its own for the field's response): 49 s on 16 vCPUs (AMD EPYC)."]}}